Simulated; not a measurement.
{"formula": "YAgTe2", "space_group": "P-42_1m", "property": "point defect", "of": {"defect": "Sb on Te's site"}, "method": {"name": "r²SCAN+rVV10 supercell at one k-point, searched from several starting structures in PBEsol, corrected for its size, and set against HSE06's band edges", "program": "VASP 6.6.1, with our DFT code for the band edges and the permittivity, and pydefect 0.10.1 for the correction", "known_error": "Twenty-four acceptors' levels were 0.26 eV from measured ones on average, and mostly too deep; formation energies were 0.5 eV off for Schottky and Frenkel pairs, nearly all in halides, and a like calculation of neutral oxygen vacancies was 0.8 eV off."}, "notes": ["Charges from +3 to −1 were calculated, in a supercell of 48 atoms whose images lie 10.1 Å apart. There, at one mean-value k-point, away from Γ, VASP relaxed 18 defect structures with PBEsol, and then, with r²SCAN+rVV10, the best at each charge that the defect held. A relaxation stops, often at its first step in the second functional, once it is predicted to gain under 4 meV more in the first or 8 meV in the second, and that gain is counted. One that runs out of steps may have up to 50 meV left. The size correction (after Kumagai and Oba) uses a static permittivity of 16.3 to 17.8 by axis.", "Only the nearest neighbours are listed, so longer bonds may be left out.", "The remaining notes are on the crystal's structure and ground state.", "r²SCAN+rVV10 puts Cu's and Ag's filled d levels too high, so such a compound's gap is typically 0.6 to 1.1 eV too narrow, and can close."], "caution": "Some of these results are doubtful; see the notes after them.", "structure": {"cell": {"a": 7.114, "c": 4.633}, "sites": [["Ag", "2a", 0, 0, 0], ["Y", "2c", 0, 0.5, 0.2001], ["Te", "4e", 0.2026, 0.7026, 0.7129]], "relaxed_in": "r²SCAN+rVV10", "starting_structure": "a calculated one from the Materials Project"}, "values": {"host_band_gap_eV": 1.45, "stable_charges": [0, -1], "transition_levels": [{"charges": "0/-1", "above_valence_band_eV": 0.02, "below_conduction_band_eV": 1.43, "kind": "shallow acceptor"}], "formation_energy_with_fermi_level_at_valence_band_top_eV": {"0": 1.79, "-1": 1.81}, "formation_energy_with_fermi_level_in_mid_gap_eV": 1.09, "growth_for_these_energies": {"favours_the_defect": "most", "chemical_potentials_from_elements_at_0_K_eV": {"Sb": 0.0, "Te": -0.24}, "in_equilibrium_with": ["elemental Ag", "elemental Sb", "solid Ag₂Te from the Materials Project"]}}, "ground_state": {"method": "r²SCAN+rVV10", "program": "our DFT code", "energy_above_hull_meV_per_atom": 2, "magnetic_order": "none"}, "notes_on_the_results": {"notes": ["Aligned by the mean electrostatic potential, HSE06's valence-band top lies 0.23 eV below r²SCAN+rVV10's, and its conduction-band bottom 0.15 eV above r²SCAN+rVV10's, whose gap is 1.06 eV with the supercell's settings. These values leave out spin–orbit coupling, which narrows the ground state's gap by 0.03 eV. Unless it is said below, a deep level stays put while those edges move, so its depth changes by that edge's shift.", "The level (0/−1) is shallow: no deeper state of its hole was found by a search that began in PBEsol, and a hydrogen-like model with a calculated band mass of 0.42 free-electron masses binds it by roughly 0.019 eV.", "At a charge of −1, it has 2 Ag at 2.79 Å and 3 Y at 2.95 to 3.03 Å, where Te had 2 Ag at 2.88 Å and 3 Y at 3.02 to 3.13 Å.", "At a charge of +3 it or the atoms near it can rearrange, but the best such structure that was found misses being stable by 0.54 eV where it comes nearest: it has 2 Ag at 2.74 to 2.96 Å, 2 Te at 3.02 to 3.32 Å and 2 Y at 3.12 to 3.26 Å, where Te had 2 Ag at 2.88 Å and 3 Y at 3.02 to 3.13 Å (of which 1 Ag is now 4.87 Å away and 1 Y is now 4.36 Å away), and lies 1.3 Å off the site, and one Ag atom has moved 0.8 Å away from the defect's site.", "These energies put the crystal 2 meV per atom above its competing phases of other formulas, which is within the functional's error, so it is taken as level with them, which narrows the chemical potentials' range or fixes them.", "These numbers aren't settled, and are only for information. With the Fermi level at the valence-band top, the formation energy came out at 2.33 eV at a charge of +3.", "With the Fermi level at the valence-band top, the formation energy is 2.12 eV at a charge of +2 and 2.10 eV at +1. By these runs those charges are never stable, and in a larger cell the defect may not keep them.", "The remaining notes are on the crystal's structure and ground state.", "Only estimates put some other structures of this formula higher, so one may still be lower. They rest on stored DFT results in our DFT code's r²SCAN, shifted by a fit to the scale of our DFT code's r²SCAN+rVV10. Only the shift depends on structures that a learned potential relaxed."]}, "run_times": {"this_property": ["Our DFT code, r²SCAN single point, 2 runs (8 atoms): 10 s (48 k-points) and 25 s (160 k-points) on 4 vCPUs.", "Our DFT code, r²SCAN single point with band energies, 5 runs (8 atoms): from 9 s (48 k-points, bands at 6 k-points) to 16 s (48 k-points, bands at 46 k-points) on 4 vCPUs, summing to 64 s.", "Our DFT code, HSE06 single point with band energies (8 atoms, 64 k-points, bands at 2 k-points): 65 s on 16 vCPUs (AMD EPYC).", "Our DFT code, r²SCAN DFPT Γ-point phonons, permittivity and Born charges with their ground state (8 atoms, 90 k-points, further k-points of its own for the field's response): 65 s on 16 vCPUs (AMD EPYC).", "pydefect, finite-size charge corrections, 22 runs: 2 to 3 s each on 4 vCPUs, summing to 46 s.", "Its runs, timed or not, include those on the perfect crystal, and any on an element, but not those behind its hull of competing phases."]}}